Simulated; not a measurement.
{"pair": "Cl–Ba", "atomic_numbers": [17, 56], "series": ["Short-range repulsion between Cl and another atom", "Short-range repulsion between Ba and another atom"], "about": "The energy of two neutral atoms as they're pushed together, over that of the separate atoms in the same method. It sets how an ion scatters and slows in plasma etching, sputtering and implantation. Each value is that of the lowest electronic state found with the nuclei at rest. A real collision can be too fast to stay in that state, and can eject electrons, and in a solid the neighbours change the last few eV.", "method": "All-electron calculations in PySCF, spin-unrestricted, with scalar relativity (spin-free X2C), Gaussian nuclei, density fitting and no spin–orbit coupling. The basis is Dyall's uncontracted all-electron triple-zeta one, to which we added even-tempered diffuse functions, and d and f functions in its gaps. It has no counterpoise correction. Of the functionals, r²SCAN is the main one, and only ωB97M-V has a term for dispersion.", "search": "At each distance r²SCAN searched the spins and the numbers of filled σ, π, δ and φ orbitals, in the like double-zeta basis, with real orbitals and the symmetry C2v. It moved one electron at a time, tried the neighbouring distances' configurations and orbitals, and tried opposite spins on the two atoms. The other methods ranked up to twelve of its configurations within 2 eV of its lowest, in that basis. Its own lowest few and each of theirs were then run in the triple-zeta basis, where each method gives its lowest. They all start from r²SCAN's orbitals, so they can miss a state that it puts higher or lacks, as where Hartree–Fock would part the two spins further, or slide into another of the same symmetry. No solution's stability was tested, so one may be a saddle point, and too high. For each free atom, up to eight within 2 eV were run in every method. A d-block atom was also run from every high-spin filling of its s and d orbitals, and of their hybrids. Under about 100 eV, Hartree–Fock then made a like search of its own for the pair, and gives the lower of its two results. MP2 and CCSD(T) weren't run on that search's states.", "correlated_methods": "CCSD(T) is unrestricted MP2 in the triple-zeta basis, plus the difference between CCSD(T) and MP2 in the double-zeta one, without its highest empty orbitals. For the pair it's the lowest over the configurations that are lowest in r²SCAN, ωB97M-V or MP2. A run with an amplitude over 0.6 has broken down, and isn't counted, for the pair or for an atom. CCSD(T) also needs the same Hartree–Fock determinant in both bases. So under 100 eV it isn't given where a jump in the difference between their MP2 correlation energies suggests otherwise, as at about 0.2% of points. MP2 and CCSD(T) correlate the outer 27 of the 73 electrons, and are given only at distances where a gap still lies between those and the rest. In MP2 tests of four heavy pairs that freeze shallow shells, that raised the repulsion by up to 4% at 20 to 110 eV, and by up to 16% at a few eV.", "formulas": "ZBL, Kr–C and Molière aren't calculations of this pair. They're the general screened Coulomb formulas that simulators of sputtering and implantation use, with the last two on Firsov's screening length, as in SDTrimSP's manual (Mutzke et al., report IPP 2019-02).", "numerical_checks": "A sample of 89 pairs was searched again, about twice as widely. Atoms with open d shells are the hardest to search, and there is one such atom in 39 of those pairs, and two in 14. Of the sample's 1845 distances, the second search was over 0.05 eV lower at 5 (at worst by 0.08 eV, for Mg–La at 2.2 Å, or 4% of its energy of 2.11 eV), and the first at 4 (at worst by 0.12 eV, for Br–Zr at 2 Å, or 7.1% of its energy of -1.67 eV). At 24 test geometries of 12 pairs, a much finer grid, exact integrals on the same density, and dropping fewer nearly dependent functions each moved r²SCAN's repulsion by at most 0.004 eV, and at most 0.7%.", "lab_check": "This sort of pair hasn't been checked against measurements, which we have only for pairs of noble gases. Pairs of noble gases missed our check against 26 curves of 14 pairs, which were fitted to the scattering of fast beams between 1954 and 1974, and mostly come from one review (Leonas, Sov. Phys. Usp. 15, 266 (1973)). At the middles of those curves, from 0.4 to 78 eV, r²SCAN's closest approach is off by a mean 5.4% (the mark was 5%, the signed mean is +3.7% and the worst 13%), CCSD(T)'s by 5.4% and the ZBL formula's by 9.7%. In its changes between pairs, of a mean 0.61 Å, r²SCAN is off by 21% (the mark was a third), with the right sign in 219 of the 222 over 0.1 Å.", "free_atoms_in_r²SCAN": {"Cl": {"spin": 1, "highest_filled_level_eV": -8.44}, "Ba": {"spin": 0, "highest_filled_level_eV": -3.21}}, "energies_eV": [{"distance_Å": 0.25, "r²SCAN": 9745.5, "LDA": 9722.0, "PBE0": 9742.4, "ωB97M-V": 9747.8, "Hartree–Fock": 9766.2, "ZBL": 9869.5, "Kr–C": 9543.0, "Molière": 9579.3}, {"distance_Å": 0.3, "r²SCAN": 6409.5, "LDA": 6391.0, "PBE0": 6407.3, "ωB97M-V": 6412.1, "Hartree–Fock": 6426.6, "ZBL": 6392.7, "Kr–C": 6208.7, "Molière": 6463.2}, {"distance_Å": 0.35, "r²SCAN": 4316.5, "LDA": 4301.0, "PBE0": 4314.6, "ωB97M-V": 4318.5, "Hartree–Fock": 4330.8, "ZBL": 4322.5, "Kr–C": 4207.3, "Molière": 4563.0}, {"distance_Å": 0.4, "r²SCAN": 3028.4, "LDA": 3014.7, "PBE0": 3027.4, "ωB97M-V": 3030.8, "Hartree–Fock": 3043.8, "MP2": 3038.3, "CCSD(T)": 3038.9, "ZBL": 3022.5, "Kr–C": 2941.2, "Molière": 3325.4}, {"distance_Å": 0.45, "r²SCAN": 2204.3, "LDA": 2192.0, "PBE0": 2203.8, "ωB97M-V": 2206.8, "Hartree–Fock": 2220.4, "MP2": 2214.2, "CCSD(T)": 2215.1, "ZBL": 2171.3, "Kr–C": 2108.3, "Molière": 2479.6}, {"distance_Å": 0.5, "r²SCAN": 1652.3, "LDA": 1641.2, "PBE0": 1652.0, "ωB97M-V": 1654.5, "Hartree–Fock": 1667.9, "MP2": 1662.0, "CCSD(T)": 1662.8, "ZBL": 1594.7, "Kr–C": 1542.9, "Molière": 1880.3}, {"distance_Å": 0.6, "r²SCAN": 957.0, "LDA": 948.1, "PBE0": 957.1, "ωB97M-V": 959.1, "Hartree–Fock": 971.2, "MP2": 965.3, "CCSD(T)": 966.2, "ZBL": 905.9, "Kr–C": 868.9, "Molière": 1120.5}, {"distance_Å": 0.7, "r²SCAN": 578.6, "LDA": 571.9, "PBE0": 579.1, "ωB97M-V": 580.7, "Hartree–Fock": 591.1, "MP2": 585.2, "CCSD(T)": 586.1, "ZBL": 542.2, "Kr–C": 515.4, "Molière": 689.8}, {"distance_Å": 0.8, "r²SCAN": 375.7, "LDA": 370.8, "PBE0": 376.5, "ωB97M-V": 377.8, "Hartree–Fock": 386.7, "MP2": 381.2, "CCSD(T)": 382.0, "ZBL": 337.4, "Kr–C": 317.9, "Molière": 434.3}, {"distance_Å": 0.9, "r²SCAN": 254.3, "LDA": 250.1, "PBE0": 255.0, "ωB97M-V": 256.1, "Hartree–Fock": 264.0, "MP2": 258.4, "CCSD(T)": 259.2, "ZBL": 216.3, "Kr–C": 201.9, "Molière": 277.9}, {"distance_Å": 1.0, "r²SCAN": 175.2, "LDA": 171.6, "PBE0": 175.7, "ωB97M-V": 176.8, "Hartree–Fock": 183.9, "MP2": 178.5, "CCSD(T)": 179.2, "ZBL": 142.2, "Kr–C": 131.1, "Molière": 180.1}, {"distance_Å": 1.1, "r²SCAN": 121.1, "LDA": 118.0, "PBE0": 121.5, "ωB97M-V": 122.5, "Hartree–Fock": 127.9, "MP2": 123.8, "CCSD(T)": 124.3, "ZBL": 95.43, "Kr–C": 86.61, "Molière": 117.9}, {"distance_Å": 1.2, "r²SCAN": 82.22, "LDA": 79.8, "PBE0": 82.63, "ωB97M-V": 83.84, "Hartree–Fock": 88.37, "MP2": 84.55, "CCSD(T)": 85.08, "ZBL": 65.25, "Kr–C": 57.96, "Molière": 77.84}, {"distance_Å": 1.3, "r²SCAN": 55.97, "LDA": 53.68, "PBE0": 56.22, "ωB97M-V": 57.02, "Hartree–Fock": 61.3, "MP2": 57.57, "CCSD(T)": 58.07, "ZBL": 45.37, "Kr–C": 39.19, "Molière": 51.74}, {"distance_Å": 1.4, "r²SCAN": 37.83, "LDA": 36.0, "PBE0": 38.06, "ωB97M-V": 38.76, "Hartree–Fock": 42.44, "MP2": 39.16, "CCSD(T)": 39.61, "ZBL": 32.04, "Kr–C": 26.72, "Molière": 34.6}, {"distance_Å": 1.5, "r²SCAN": 25.18, "LDA": 23.46, "PBE0": 25.27, "ωB97M-V": 25.9, "Hartree–Fock": 28.97, "MP2": 26.22, "CCSD(T)": 26.59, "ZBL": 22.94, "Kr–C": 18.34, "Molière": 23.26}, {"distance_Å": 1.6, "r²SCAN": 16.14, "LDA": 14.74, "PBE0": 16.27, "ωB97M-V": 16.89, "Hartree–Fock": 19.52, "MP2": 17.14, "CCSD(T)": 17.48, "ZBL": 16.65, "Kr–C": 12.65, "Molière": 15.7}, {"distance_Å": 1.8, "r²SCAN": 5.127, "LDA": 4.152, "PBE0": 5.305, "ωB97M-V": 5.872, "Hartree–Fock": 7.832, "MP2": 5.948, "CCSD(T)": 6.287, "ZBL": 9.071, "Kr–C": 6.106, "Molière": 7.24}, {"distance_Å": 2.0, "r²SCAN": -0.526, "LDA": -1.218, "PBE0": -0.324, "ωB97M-V": 0.128, "Hartree–Fock": 1.608, "MP2": 0.151, "CCSD(T)": 0.454, "ZBL": 5.14, "Kr–C": 2.988, "Molière": 3.38}, {"distance_Å": 2.2, "r²SCAN": -3.35, "LDA": -3.826, "PBE0": -3.119, "ωB97M-V": -2.782, "Hartree–Fock": -1.653, "MP2": -2.76, "CCSD(T)": -2.5, "ZBL": 3.007, "Kr–C": 1.477, "Molière": 1.593}], "closest_approach": {"about": "The turning point of a head-on collision with that energy in the centre-of-mass frame, by interpolating each method's energies.", "values": [{"energy_eV": 1, "distance_Å": {"r²SCAN": 1.931, "LDA": 1.9, "PBE0": 1.939, "ωB97M-V": 1.96, "Hartree–Fock": 2.028, "MP2": 1.961, "CCSD(T)": 1.974, "ZBL": 2.64, "Kr–C": 2.312, "Molière": 2.325}, "formulas'_errors_in_%_of_r²SCAN's_distance": {"ZBL": 36.7, "Kr–C": 19.7, "Molière": 20.4}, "of_the_methods_but_Hartree–Fock": {"spread_in_%_of_r²SCAN's_distance": 3.9, "against_ZBL": "all stop the atoms closer together"}}, {"energy_eV": 3, "distance_Å": {"r²SCAN": 1.86, "LDA": 1.833, "PBE0": 1.866, "ωB97M-V": 1.884, "Hartree–Fock": 1.944, "MP2": 1.885, "CCSD(T)": 1.896, "ZBL": 2.201, "Kr–C": 1.999, "Molière": 2.032}, "formulas'_errors_in_%_of_r²SCAN's_distance": {"ZBL": 18.3, "Kr–C": 7.4, "Molière": 9.2}, "of_the_methods_but_Hartree–Fock": {"spread_in_%_of_r²SCAN's_distance": 3.4, "against_ZBL": "all stop the atoms closer together"}}, {"energy_eV": 10, "distance_Å": {"r²SCAN": 1.695, "LDA": 1.673, "PBE0": 1.697, "ωB97M-V": 1.709, "Hartree–Fock": 1.752, "MP2": 1.711, "CCSD(T)": 1.718, "ZBL": 1.767, "Kr–C": 1.664, "Molière": 1.716}, "formulas'_errors_in_%_of_r²SCAN's_distance": {"ZBL": 4.3, "Kr–C": -1.8, "Molière": 1.3}, "of_the_methods_but_Hartree–Fock": {"spread_in_%_of_r²SCAN's_distance": 2.7, "against_ZBL": "all stop the atoms closer together"}}, {"energy_eV": 30, "distance_Å": {"r²SCAN": 1.458, "LDA": 1.443, "PBE0": 1.459, "ωB97M-V": 1.464, "Hartree–Fock": 1.491, "MP2": 1.467, "CCSD(T)": 1.47, "ZBL": 1.419, "Kr–C": 1.37, "Molière": 1.436}, "formulas'_errors_in_%_of_r²SCAN's_distance": {"ZBL": -2.6, "Kr–C": -6.0, "Molière": -1.5}, "of_the_methods_but_Hartree–Fock": {"spread_in_%_of_r²SCAN's_distance": 1.8, "against_ZBL": "all stop the atoms farther apart"}}, {"energy_eV": 100, "distance_Å": {"r²SCAN": 1.15, "LDA": 1.143, "PBE0": 1.151, "ωB97M-V": 1.154, "Hartree–Fock": 1.167, "MP2": 1.156, "CCSD(T)": 1.158, "ZBL": 1.088, "Kr–C": 1.065, "Molière": 1.139}, "formulas'_errors_in_%_of_r²SCAN's_distance": {"ZBL": -5.4, "Kr–C": -7.4, "Molière": -0.9}, "of_the_methods_but_Hartree–Fock": {"spread_in_%_of_r²SCAN's_distance": 1.3, "against_ZBL": "all stop the atoms farther apart"}}, {"energy_eV": 300, "distance_Å": {"r²SCAN": 0.857, "LDA": 0.853, "PBE0": 0.857, "ωB97M-V": 0.858, "Hartree–Fock": 0.866, "MP2": 0.861, "CCSD(T)": 0.861, "ZBL": 0.826, "Kr–C": 0.812, "Molière": 0.883}, "formulas'_errors_in_%_of_r²SCAN's_distance": {"ZBL": -3.6, "Kr–C": -5.2, "Molière": 3.0}, "of_the_methods_but_Hartree–Fock": {"spread_in_%_of_r²SCAN's_distance": 1.0, "against_ZBL": "all stop the atoms farther apart"}}, {"energy_eV": 1000, "distance_Å": {"r²SCAN": 0.592, "LDA": 0.59, "PBE0": 0.592, "ωB97M-V": 0.592, "Hartree–Fock": 0.594, "MP2": 0.593, "CCSD(T)": 0.593, "ZBL": 0.582, "Kr–C": 0.575, "Molière": 0.623}, "formulas'_errors_in_%_of_r²SCAN's_distance": {"ZBL": -1.7, "Kr–C": -2.9, "Molière": 5.3}, "of_the_methods_but_Hartree–Fock": {"spread_in_%_of_r²SCAN's_distance": 0.6, "against_ZBL": "all stop the atoms farther apart"}}, {"energy_eV": 3000, "distance_Å": {"r²SCAN": 0.4014, "LDA": 0.4007, "PBE0": 0.4014, "ωB97M-V": 0.4015, "Hartree–Fock": 0.4022, "MP2": 0.4019, "CCSD(T)": 0.4019, "ZBL": 0.4011, "Kr–C": 0.3971, "Molière": 0.4172}, "formulas'_errors_in_%_of_r²SCAN's_distance": {"ZBL": -0.1, "Kr–C": -1.1, "Molière": 3.9}, "of_the_methods_but_Hartree–Fock": {"spread_in_%_of_r²SCAN's_distance": 0.3, "against_ZBL": "they disagree on the sign"}}]}, "momentum_transfer_cross_section": {"about": "The classical scattering integral of 1 − cos θ over the impact area, at that energy in the centre-of-mass frame, by our own quadrature. A calculated curve counts only where it's positive, so the pair's attraction is left out. The nuclear stopping is the energy that the moving atom loses to one at rest, integrated over the impact area, and so is that area times half its loss in a head-on collision. It's for the elements' mean masses, and leaves out electronic stopping.", "values": [{"energy_eV": 100, "area_Å²": {"r²SCAN": 4.9, "LDA": 4.83, "PBE0": 4.91, "ωB97M-V": 4.94, "Hartree–Fock": 5.08, "MP2": 4.96, "CCSD(T)": 4.97, "ZBL": 4.37, "Kr–C": 4.17, "Molière": 4.7}, "formulas'_errors_in_%_of_r²SCAN's_area": {"ZBL": -10.8, "Kr–C": -15.0, "Molière": -4.1}, "nuclear_stopping": {"Cl on Ba": {"energy_in_the_laboratory_eV": 126, "eV_Å²": {"r²SCAN": 201.0, "ZBL": 179.0}}, "Ba on Cl": {"energy_in_the_laboratory_eV": 487, "eV_Å²": {"r²SCAN": 780.0, "ZBL": 695.0}}}}, {"energy_eV": 300, "area_Å²": {"r²SCAN": 2.89, "LDA": 2.86, "PBE0": 2.9, "ωB97M-V": 2.91, "Hartree–Fock": 2.96, "MP2": 2.92, "CCSD(T)": 2.93, "ZBL": 2.59, "Kr–C": 2.51, "Molière": 2.93}, "formulas'_errors_in_%_of_r²SCAN's_area": {"ZBL": -10.4, "Kr–C": -13.4, "Molière": 1.2}, "nuclear_stopping": {"Cl on Ba": {"energy_in_the_laboratory_eV": 377, "eV_Å²": {"r²SCAN": 356.0, "ZBL": 319.0}}, "Ba on Cl": {"energy_in_the_laboratory_eV": 1462, "eV_Å²": {"r²SCAN": 1380.0, "ZBL": 1240.0}}}}, {"energy_eV": 1000, "area_Å²": {"r²SCAN": 1.41, "LDA": 1.4, "PBE0": 1.41, "ωB97M-V": 1.41, "Hartree–Fock": 1.42, "MP2": 1.42, "CCSD(T)": 1.42, "ZBL": 1.34, "Kr–C": 1.31, "Molière": 1.55}, "formulas'_errors_in_%_of_r²SCAN's_area": {"ZBL": -4.7, "Kr–C": -7.2, "Molière": 10.1}, "nuclear_stopping": {"Cl on Ba": {"energy_in_the_laboratory_eV": 1258, "eV_Å²": {"r²SCAN": 577.0, "ZBL": 550.0}}, "Ba on Cl": {"energy_in_the_laboratory_eV": 4874, "eV_Å²": {"r²SCAN": 2240.0, "ZBL": 2130.0}}}}, {"energy_eV": 3000, "area_Å²": {"r²SCAN": 0.68, "LDA": 0.677, "PBE0": 0.68, "ωB97M-V": 0.681, "Hartree–Fock": 0.684, "MP2": 0.683, "CCSD(T)": 0.683, "ZBL": 0.668, "Kr–C": 0.654, "Molière": 0.749}, "formulas'_errors_in_%_of_r²SCAN's_area": {"ZBL": -1.8, "Kr–C": -3.9, "Molière": 10.1}, "nuclear_stopping": {"Cl on Ba": {"energy_in_the_laboratory_eV": 3774, "eV_Å²": {"r²SCAN": 837.0, "ZBL": 822.0}}, "Ba on Cl": {"energy_in_the_laboratory_eV": 14621, "eV_Å²": {"r²SCAN": 3240.0, "ZBL": 3180.0}}}}]}, "electronic_states": {"about": "In r²SCAN. The screening is the energy as a share of the bare nuclei's repulsion. The spin is the excess of electrons with one spin over those with the other, or 2S. Where S² is well over S(S + 1), the determinant mixes several spin states, and its spin needn't be the true ground state's. Other methods' spins are given where their lowest configuration's differs. A dipole is positive if the second atom's end is. The next configuration's energy is over the lowest's, and is given only where one that was run lies within 1 eV. It has to differ in its numbers of σ, π, δ or φ electrons, or of doubly filled orbitals.", "values": [{"distance_Å": 0.25, "screening": 0.178, "electrons": "27 σ, 30 π, 12 δ, 4 φ", "spin": 1, "S²": 1.76, "highest_filled_level_eV": -3.57, "dipole_D": 0.17, "next_configuration_eV": 0.2, "starts_tried": 24}, {"distance_Å": 0.3, "screening": 0.14, "electrons": "29 σ, 31 π, 12 δ, 1 φ", "spin": 3, "S²": 4.32, "highest_filled_level_eV": -3.85, "dipole_D": 1.07, "next_configuration_eV": 0.22, "starts_tried": 19}, {"distance_Å": 0.35, "screening": 0.11, "electrons": "29 σ, 32 π, 12 δ", "spin": 1, "S²": 0.75, "highest_filled_level_eV": -3.81, "dipole_D": -0.03, "next_configuration_eV": 0.34, "starts_tried": 13}, {"distance_Å": 0.4, "screening": 0.0884, "electrons": "29 σ, 32 π, 12 δ", "spin": 1, "S²": 0.75, "highest_filled_level_eV": -3.8, "dipole_D": -3.02, "starts_tried": 11}, {"distance_Å": 0.45, "screening": 0.0724, "electrons": "29 σ, 32 π, 12 δ", "spin": 1, "S²": 0.75, "highest_filled_level_eV": -4.58, "dipole_D": -4.75, "starts_tried": 8}, {"distance_Å": 0.5, "screening": 0.0603, "electrons": "30 σ, 31 π, 12 δ", "spin": 1, "S²": 0.76, "highest_filled_level_eV": -4.0, "dipole_D": -4.16, "starts_tried": 9}, {"distance_Å": 0.6, "screening": 0.0419, "electrons": "30 σ, 31 π, 12 δ", "spin": 1, "S²": 0.76, "highest_filled_level_eV": -3.34, "dipole_D": -1.61, "starts_tried": 11}, {"distance_Å": 0.7, "screening": 0.0295, "electrons": "30 σ, 31 π, 12 δ", "spin": 1, "S²": 0.75, "highest_filled_level_eV": -3.5, "dipole_D": 0.73, "starts_tried": 10}, {"distance_Å": 0.8, "screening": 0.0219, "electrons": "30 σ, 31 π, 12 δ", "spin": 1, "S²": 0.76, "highest_filled_level_eV": -3.72, "dipole_D": 2.18, "starts_tried": 15}, {"distance_Å": 0.9, "screening": 0.0167, "electrons": "30 σ, 32 π, 11 δ", "spin": 1, "S²": 0.75, "highest_filled_level_eV": -3.52, "dipole_D": 1.42, "starts_tried": 15}, {"distance_Å": 1.0, "screening": 0.0128, "electrons": "30 σ, 32 π, 11 δ", "spin": 1, "S²": 0.75, "highest_filled_level_eV": -2.16, "dipole_D": 1.17, "next_configuration_eV": 0.35, "starts_tried": 16}, {"distance_Å": 1.1, "screening": 0.00971, "electrons": "30 σ, 33 π, 10 δ", "spin": 3, "S²": 3.76, "highest_filled_level_eV": -2.11, "dipole_D": 2.73, "spin_in_other_methods": {"LDA": 1, "ωB97M-V": 1}, "next_configuration_eV": 0.06, "starts_tried": 19}, {"distance_Å": 1.2, "screening": 0.0072, "electrons": "31 σ, 32 π, 10 δ", "spin": 3, "S²": 3.76, "highest_filled_level_eV": -2.7, "dipole_D": 1.37, "next_configuration_eV": 0.8, "starts_tried": 18}, {"distance_Å": 1.3, "screening": 0.00531, "electrons": "31 σ, 32 π, 10 δ", "spin": 3, "S²": 3.76, "highest_filled_level_eV": -2.0, "dipole_D": 1.31, "spin_in_other_methods": {"LDA": 1, "PBE0": 1, "ωB97M-V": 1, "MP2": 1, "CCSD(T)": 1}, "next_configuration_eV": 0.02, "starts_tried": 18}, {"distance_Å": 1.4, "screening": 0.00386, "electrons": "32 σ, 32 π, 9 δ", "spin": 1, "S²": 0.87, "highest_filled_level_eV": -1.98, "dipole_D": 0.14, "next_configuration_eV": 0.27, "starts_tried": 18}, {"distance_Å": 1.5, "screening": 0.00276, "electrons": "33 σ, 32 π, 8 δ", "spin": 1, "S²": 0.76, "highest_filled_level_eV": -2.49, "dipole_D": -2.08, "next_configuration_eV": 0.4, "starts_tried": 15}, {"distance_Å": 1.6, "screening": 0.00188, "electrons": "33 σ, 32 π, 8 δ", "spin": 1, "S²": 0.75, "highest_filled_level_eV": -2.54, "dipole_D": -1.29, "starts_tried": 13}, {"distance_Å": 1.8, "screening": 0.000673, "electrons": "33 σ, 32 π, 8 δ", "spin": 1, "S²": 0.75, "highest_filled_level_eV": -2.59, "dipole_D": 0.28, "starts_tried": 8}, {"distance_Å": 2.0, "screening": -7.67e-05, "electrons": "33 σ, 32 π, 8 δ", "spin": 1, "S²": 0.75, "highest_filled_level_eV": -2.68, "dipole_D": 1.35, "starts_tried": 8}, {"distance_Å": 2.2, "screening": -0.000538, "electrons": "33 σ, 32 π, 8 δ", "spin": 1, "S²": 0.75, "highest_filled_level_eV": -2.82, "dipole_D": 2.26, "starts_tried": 8}]}, "convergence_with_the_basis": [{"distance_Å": 0.4, "r²SCAN_eV": {"double_zeta": 3063.4, "triple_zeta": 3028.4, "quadruple_zeta": 3018.4}, "triple_over_quadruple_in_%": 0.3}, {"distance_Å": 0.9, "r²SCAN_eV": {"double_zeta": 260.7, "triple_zeta": 254.3, "quadruple_zeta": 253.4}, "triple_over_quadruple_in_%": 0.4}, {"distance_Å": 1.5, "r²SCAN_eV": {"double_zeta": 25.62, "triple_zeta": 25.18, "quadruple_zeta": 25.06}, "triple_over_quadruple_in_%": 0.5}, {"distance_Å": 1.8, "r²SCAN_eV": {"double_zeta": 5.348, "triple_zeta": 5.127, "quadruple_zeta": 5.075}, "triple_over_quadruple_in_%": 1.0}], "against_VASP": {"about": "How close VASP's PAW files can come. These are other runs than those above: r²SCAN without spin and with Fermi smearing of 0.3 eV, for the pair and its atoms, so that both codes treat spin and occupations alike. The values are free energies. VASP had its PBE-made files, a cubic box of 11 Å and the stated cutoff. Its error is against PySCF with all electrons, and includes those of its frozen cores, its overlapping spheres, its cutoff and its box, and that of PySCF's basis. The box's reached 3.5% in tests with Cs, at 3 eV. VASP's error is given as a percentage only where the all-electron repulsion is over 3 eV. A null is a run that didn't converge or finish, as VASP's may not where its spheres overlap far.", "values": [{"distance_Å": 0.9, "all_electrons_eV": 254.5, "VASP_eV": {"Cl and Ba_sv at 400 eV": 269.1, "Cl_h and Ba_sv_GW at 900 eV": 259.5}, "error_in_%": {"Cl and Ba_sv at 400 eV": 5.7, "Cl_h and Ba_sv_GW at 900 eV": 2.0}}, {"distance_Å": 1.0, "all_electrons_eV": 175.4, "VASP_eV": {"Cl and Ba_sv at 400 eV": 192.0, "Cl_h and Ba_sv_GW at 900 eV": 183.3}, "error_in_%": {"Cl and Ba_sv at 400 eV": 9.5, "Cl_h and Ba_sv_GW at 900 eV": 4.5}}, {"distance_Å": 1.1, "all_electrons_eV": 121.1, "VASP_eV": {"Cl and Ba_sv at 400 eV": 135.4, "Cl_h and Ba_sv_GW at 900 eV": 125.8}, "error_in_%": {"Cl and Ba_sv at 400 eV": 11.8, "Cl_h and Ba_sv_GW at 900 eV": 3.9}}, {"distance_Å": 1.2, "all_electrons_eV": 82.88, "VASP_eV": {"Cl and Ba_sv at 400 eV": 94.41, "Cl_h and Ba_sv_GW at 900 eV": 84.83}, "error_in_%": {"Cl and Ba_sv at 400 eV": 13.9, "Cl_h and Ba_sv_GW at 900 eV": 2.4}}, {"distance_Å": 1.3, "all_electrons_eV": 56.04, "VASP_eV": {"Cl and Ba_sv at 400 eV": 65.19, "Cl_h and Ba_sv_GW at 900 eV": 56.79}, "error_in_%": {"Cl and Ba_sv at 400 eV": 16.3, "Cl_h and Ba_sv_GW at 900 eV": 1.3}}, {"distance_Å": 1.4, "all_electrons_eV": 37.79, "VASP_eV": {"Cl and Ba_sv at 400 eV": 44.68, "Cl_h and Ba_sv_GW at 900 eV": 38.1}, "error_in_%": {"Cl and Ba_sv at 400 eV": 18.2, "Cl_h and Ba_sv_GW at 900 eV": 0.8}}, {"distance_Å": 1.5, "all_electrons_eV": 25.22, "VASP_eV": {"Cl and Ba_sv at 400 eV": 30.19, "Cl_h and Ba_sv_GW at 900 eV": 25.36}, "error_in_%": {"Cl and Ba_sv at 400 eV": 19.7, "Cl_h and Ba_sv_GW at 900 eV": 0.6}}, {"distance_Å": 1.6, "all_electrons_eV": 16.28, "VASP_eV": {"Cl and Ba_sv at 400 eV": 19.8, "Cl_h and Ba_sv_GW at 900 eV": 16.33}, "error_in_%": {"Cl and Ba_sv at 400 eV": 21.6, "Cl_h and Ba_sv_GW at 900 eV": 0.3}}, {"distance_Å": 1.8, "all_electrons_eV": 5.312, "VASP_eV": {"Cl and Ba_sv at 400 eV": 7.02, "Cl_h and Ba_sv_GW at 900 eV": 5.295}, "error_in_%": {"Cl and Ba_sv at 400 eV": 32.2, "Cl_h and Ba_sv_GW at 900 eV": -0.3}}, {"distance_Å": 2.0, "all_electrons_eV": -0.326, "VASP_eV": {"Cl and Ba_sv at 400 eV": 0.495, "Cl_h and Ba_sv_GW at 900 eV": -0.339}}, {"distance_Å": 2.2, "all_electrons_eV": -3.14, "VASP_eV": {"Cl and Ba_sv at 400 eV": -2.727, "Cl_h and Ba_sv_GW at 900 eV": -3.139}}]}, "run_times": ["a free atom's levels in PySCF, in r²SCAN and then Hartree–Fock, to choose its frozen core, 2 runs (1 atoms): 2 to 6 s each on 16 vCPUs (AMD EPYC).", "all-electron runs of a free atom in PySCF: a search of its configurations in r²SCAN, and then LDA, PBE0, ωB97M-V, Hartree–Fock, MP2 and CCSD(T), 2 runs (1 atoms): 6 to 74 s each on 16 vCPUs (AMD EPYC, Intel Xeon).", "all-electron runs of the pair at each distance in PySCF: a search of its configurations in r²SCAN, and then LDA, PBE0, ωB97M-V, Hartree–Fock, MP2 and CCSD(T) (2 atoms): 2,014 s on 32 vCPUs (AMD EPYC).", "a search of the pair's configurations, in all-electron Hartree–Fock in PySCF (2 atoms): 753 s on 16 vCPUs (Intel Xeon).", "all-electron r²SCAN single points without spin in PySCF, of the pair and its atoms (2 atoms): 87 s on 16 vCPUs (Intel Xeon)."]}